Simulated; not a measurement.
{"formula": "HfRh", "space_group": "Pm-3m", "property": "sound speeds, the Debye temperature, and rough estimates of the thermal conductivity", "method": {"name": "Christoffel's equation for sound, starting from the crystal as relaxed in PBE+D3", "program": "dft", "run_in": "PBE+D3", "by_quantity": ["Debye temperature, longitudinal speed of sound, transverse speed of sound: PBE+D3, from the elastic constants"], "in_general": "The elastic constants, from strained cells in the ground state's own method, give the speeds and the Debye temperature. Cahill's model gives the conductivity of a glass, and Slack's formula a rough one for the crystal, with no scattering calculated and the anharmonicity guessed from Poisson's ratio. In our test on 51 measured crystals, with r²SCAN's elastic constants, Slack's was typically off by a factor of 2.6, either way. The ground state's own program gives the stresses. Our own scripts fit the elastic constants to them, and apply the published formulas."}, "structure": {"cell": {"a": 3.242}, "sites": [["Hf", "1a", 0, 0, 0], ["Rh", "1b", 0.5, 0.5, 0.5]], "relaxed_in": "PBE+D3", "starting_structure": "a measured one from the Crystallography Open Database"}, "values": {"longitudinal_sound_speed_of_a_polycrystal_in_km/s": 4.02, "shear_sound_speed_of_a_polycrystal_in_km/s": 1.33, "Debye_mean_of_the_sound_speeds_in_km/s": 1.36, "highest_sound_speed_in_any_direction_in_km/s": 4.45, "lowest_sound_speed_in_any_direction_in_km/s": 0.55, "acoustic_impedance_of_a_polycrystal_in_MRayl": 55.1, "Debye_temperature_from_the_elastic_constants_in_K": 158, "least_lattice_thermal_conductivity_at_300_K_by_Cahill's_model_in_W/(m_K)": 0.53, "lattice_thermal_conductivity_at_300_K_by_Slack's_formula_in_W/(m_K)": null}, "notes_on_the_results": {"notes": ["Sound, from the elastic constants by the DFT code's PBE+D3: in a polycrystal 4.02 km/s lengthwise and 1.33 in shear, from a bulk modulus of 189 GPa, a shear modulus of 24.1 GPa and a density of 13.71 g/cm³. Its acoustic impedance is 55.1 MRayl.", "The three waves' speeds in km/s are 3.77, 2.13 and 2.13 along a. Over all directions they range from 0.55 to 4.45.", "Debye temperature: 158 K, from a mean speed of 1.36 km/s, which is over the single crystal's directions and weights the slowest waves most.", "Cahill's model gives 0.53 W/(m K) at 300 K for the conductivity that its lattice would have as a glass, which is roughly the least that it could have.", "In PBE+D3 it is a metal, whose electrons carry and scatter heat, so Slack's estimate is left out."]}, "run_times": {"this_calculation": ["PBE+D3 relaxation in a fixed cell for the elastic constants, 2 runs (2 atoms, 25×25×25 k-mesh, 1 step): 4 s each on 16 vCPUs (AMD EPYC)."]}}